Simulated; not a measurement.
{"series": "A vacancy of Ti, in a stack of monoclinic HfO₂(010) between TiN(001) electrodes with 3.7 more O per nm², by its depth", "what_changes": "its depth", "about": "These values are gathered from the members' own records, and the series may have further members that aren't given here. A pair of members is compared in the methods that have both. The methods disagree on it if two put it in opposite orders, each by more than any stated margin, and it's otherwise too close to tell if one is within that margin. Signs are counted likewise. A percentage is null where the mean size is within the margin. Agreement between methods doesn't show that they're right.", "quantities": [{"quantity": "the formation energy at the electrode's Fermi level, with atoms from their elements, in eV", "methods_and_checks": ["Plane-wave PAW DFT, with waves that fade out about a cutoff of 510 eV and end at 561, a shifted 2×2×1 k-mesh and 0.2 eV of Gaussian smearing, extrapolated to none. The meta-GGA r²SCAN relaxed all the atoms, and so did the screened hybrid HSE06 for a defect that was put over 3.5 Å into the oxide. The other values, with the meta-GGA LAK's and the GGA PBEsol's, are single points on r²SCAN's structures. Each functional's last run had a search for lower electronic states, and a free spin unless a note says otherwise. A hybrid gives the oxide the widest gap of these, and is the least suited to the metal. Against 10 measured barriers for electrons, in stacks with stoichiometric interfaces, HSE06 was 1.34 eV off on average (42% of their size), mostly too low. That failed our check, as it did no better between like cases than predicting no change. Against 8 measured barriers for electrons, in stacks with oxidised interfaces, HSE06 was 0.80 eV off on average (25% of their size), mostly too low. That failed our check, as it did no better between like cases than predicting no change. A defect's shift of the barrier had the measured sign in 9 of 9 cases in HSE06, as a median over sites, though 7 of those medians were under 0.1 eV. No formation energy or size of a shift was checked. The cell is neutral, so any charge on the defect comes from the electrodes, whose Fermi level sets it. Every value is for this cell's 9.4 × 10¹³ defects per cm², with no correction to a lone defect. Inside the oxide that density favours smaller charges, lowers a positive defect's levels and raises a negative one's. No value has vibrations or temperature. "], "members": [{"member": "4.2 Å inside the electrode from interface 1, where Ti64 had six N", "HSE06": 2.81, "LAK": 2.25, "r²SCAN": 2.98, "PBEsol": 3.57}, {"member": "in the electrode's outer plane at interface 1, where Ti118 had five N and one O", "HSE06": 4.3, "LAK": 3.68, "r²SCAN": 4.43, "PBEsol": 5.01}], "agreement": {"margin": 0.05, "all methods": {"on_each_member's_sign": {"agree": 2, "disagree": 0}, "on_each_pair's_order": {"agree": 1, "disagree": 0}}, "LAK against HSE06": {"on_each_member's_sign": {"agree": 2, "disagree": 0}, "on_each_pair's_order": {"agree": 1, "disagree": 0}, "mean_difference": -0.59, "mean_absolute_difference_as_percent_of_the_mean_size": 16.6, "mean_absolute_difference_in_changes_between_members_as_percent_of_their_mean_size": 4.0}, "r²SCAN against HSE06": {"on_each_member's_sign": {"agree": 2, "disagree": 0}, "on_each_pair's_order": {"agree": 1, "disagree": 0}, "mean_difference": 0.15, "mean_absolute_difference_as_percent_of_the_mean_size": 4.2, "mean_absolute_difference_in_changes_between_members_as_percent_of_their_mean_size": 2.7}, "PBEsol against HSE06": {"on_each_member's_sign": {"agree": 2, "disagree": 0}, "on_each_pair's_order": {"agree": 1, "disagree": 0}, "mean_difference": 0.735, "mean_absolute_difference_as_percent_of_the_mean_size": 20.7, "mean_absolute_difference_in_changes_between_members_as_percent_of_their_mean_size": 3.4}}}, {"quantity": "the shift of the electron barrier at the nearer interface, in eV", "methods_and_checks": ["Plane-wave PAW DFT, with waves that fade out about a cutoff of 510 eV and end at 561, a shifted 2×2×1 k-mesh and 0.2 eV of Gaussian smearing, extrapolated to none. The meta-GGA r²SCAN relaxed all the atoms, and so did the screened hybrid HSE06 for a defect that was put over 3.5 Å into the oxide. The other values, with the meta-GGA LAK's and the GGA PBEsol's, are single points on r²SCAN's structures. Each functional's last run had a search for lower electronic states, and a free spin unless a note says otherwise. A hybrid gives the oxide the widest gap of these, and is the least suited to the metal. Against 10 measured barriers for electrons, in stacks with stoichiometric interfaces, HSE06 was 1.34 eV off on average (42% of their size), mostly too low. That failed our check, as it did no better between like cases than predicting no change. Against 8 measured barriers for electrons, in stacks with oxidised interfaces, HSE06 was 0.80 eV off on average (25% of their size), mostly too low. That failed our check, as it did no better between like cases than predicting no change. A defect's shift of the barrier had the measured sign in 9 of 9 cases in HSE06, as a median over sites, though 7 of those medians were under 0.1 eV. No formation energy or size of a shift was checked. The cell is neutral, so any charge on the defect comes from the electrodes, whose Fermi level sets it. Every value is for this cell's 9.4 × 10¹³ defects per cm², with no correction to a lone defect. Inside the oxide that density favours smaller charges, lowers a positive defect's levels and raises a negative one's. No value has vibrations or temperature. "], "members": [{"member": "4.2 Å inside the electrode from interface 1, where Ti64 had six N", "HSE06": 0.0, "LAK": -0.01, "r²SCAN": 0.0, "PBEsol": -0.01}, {"member": "in the electrode's outer plane at interface 1, where Ti118 had five N and one O", "HSE06": -0.02, "LAK": -0.03, "r²SCAN": -0.03, "PBEsol": -0.03}], "agreement": {"margin": 0.02, "all methods": {"on_each_member's_sign": {"agree": 0, "disagree": 0, "too_close_to_tell": 2}, "on_each_pair's_order": {"agree": 0, "disagree": 0, "too_close_to_tell": 1}}, "LAK against HSE06": {"on_each_member's_sign": {"agree": 0, "disagree": 0, "too_close_to_tell": 2}, "on_each_pair's_order": {"agree": 0, "disagree": 0, "too_close_to_tell": 1}, "mean_difference": -0.01, "mean_absolute_difference_as_percent_of_the_mean_size": null, "mean_absolute_difference_in_changes_between_members_as_percent_of_their_mean_size": null}, "r²SCAN against HSE06": {"on_each_member's_sign": {"agree": 0, "disagree": 0, "too_close_to_tell": 2}, "on_each_pair's_order": {"agree": 0, "disagree": 0, "too_close_to_tell": 1}, "mean_difference": -0.005, "mean_absolute_difference_as_percent_of_the_mean_size": null, "mean_absolute_difference_in_changes_between_members_as_percent_of_their_mean_size": null}, "PBEsol against HSE06": {"on_each_member's_sign": {"agree": 0, "disagree": 0, "too_close_to_tell": 2}, "on_each_pair's_order": {"agree": 0, "disagree": 0, "too_close_to_tell": 1}, "mean_difference": -0.01, "mean_absolute_difference_as_percent_of_the_mean_size": null, "mean_absolute_difference_in_changes_between_members_as_percent_of_their_mean_size": null}}}]}